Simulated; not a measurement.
{"formula": "La2SnS5", "space_group": "Pbam", "property": "phonon spectrum", "method": {"name": "harmonic phonons by finite displacements in r²SCAN", "program": "The DFT code for the forces and phonopy 4.13 for the interpolation, with our own scripts for the force constants and sums", "known_error": "In our tests of r²SCAN on insulators without moments, the highest optical frequency at Γ, without any longitudinal shift, was typically 1.3% from the measured one (91 crystals) and the entropy at 298 K 1.2% (62), with nine in ten within about 6 and 4%, but one soft polar mode was 30% too low."}, "notes": ["The force constants are from frozen waves at 12 distinct wavevectors, on a superlattice that is at least 15 Å across.", "The sums over the modes are given whether or not the crystal survives to each temperature, and leave out anharmonicity and thermal expansion.", "An instability between the calculated wavevectors could be missed, as could a weak one to a uniform strain.", "The Debye temperature is that of a Debye spectrum with the same mean frequency, and can lie far from the usual one, which rests on the sound waves.", "Wavevectors q are in the reciprocal axes of the conventional cell.", "The values leave out spin–orbit coupling."], "caution": "Some of these results are doubtful; see the notes after them.", "values": {"has_imaginary_modes": false, "highest_frequency_cm-1": 332, "optical_frequencies_at_gamma_cm-1": [49, 59, 67, 69, 79, 81, 87, 90, 93, 103, 111, 115, 120, 135, 136, 149, 154, 156, 158, 187, 187, 187, 190, 193, 197, 207, 219, 222, 223, 226, 226, 228, 245, 247, 255, 261, 272, 281, 281, 283, 286, 297, 303, 304, 325], "frequencies_at_zone_boundary_cm-1": {"q = (0, 1/2, 0)": [31, 31, 44, 44, 70, 70, 78, 78, 78, 78, 84, 84, 98, 98, 118, 118, 144, 144, 152, 152, 155, 155, 188, 188, 192, 192, 195, 195, 221, 221, 223, 223, 228, 228, 240, 240, 254, 254, 275, 275, 282, 282, 289, 289, 300, 300, 323, 323], "q = (1/2, 0, 0)": [36, 36, 58, 58, 70, 70, 75, 75, 83, 83, 96, 96, 102, 102, 110, 110, 134, 134, 146, 146, 171, 171, 189, 189, 192, 192, 195, 195, 202, 202, 216, 216, 239, 239, 243, 243, 251, 251, 276, 276, 281, 281, 290, 290, 301, 301, 317, 317], "q = (1/2, 1/2, 0)": [56, 56, 58, 58, 66, 66, 67, 67, 89, 89, 96, 96, 99, 99, 105, 105, 136, 136, 146, 146, 167, 167, 189, 189, 190, 190, 193, 193, 203, 203, 219, 219, 238, 238, 243, 243, 261, 261, 261, 261, 281, 281, 298, 298, 304, 304, 314, 314], "q = (1/2, 1/2, 1/2)": [70, 70, 77, 77, 79, 79, 91, 91, 97, 97, 111, 111, 127, 127, 142, 142, 145, 145, 154, 154, 170, 170, 170, 170, 201, 201, 208, 208, 211, 211, 230, 230, 230, 230, 233, 233, 254, 254, 257, 257, 285, 285, 286, 286, 298, 298, 303, 303], "q = (0, 0, 1/2)": [71, 74, 77, 77, 78, 82, 90, 95, 96, 97, 97, 115, 120, 133, 139, 144, 146, 151, 153, 153, 164, 164, 167, 168, 202, 202, 212, 215, 218, 219, 220, 221, 225, 230, 241, 242, 256, 259, 263, 266, 267, 276, 279, 283, 290, 292, 312, 318], "q = (1/2, 0, 1/2)": [71, 71, 77, 77, 78, 78, 92, 92, 95, 95, 107, 107, 133, 133, 142, 142, 144, 144, 154, 154, 169, 169, 170, 170, 202, 202, 204, 204, 214, 214, 225, 225, 235, 235, 238, 238, 247, 247, 262, 262, 278, 278, 291, 291, 297, 297, 304, 304], "q = (0, 1/2, 1/2)": [73, 73, 76, 76, 82, 82, 91, 91, 97, 97, 106, 106, 130, 130, 142, 142, 144, 144, 152, 152, 166, 166, 169, 169, 203, 203, 215, 215, 218, 218, 221, 221, 226, 226, 241, 241, 255, 255, 263, 263, 279, 279, 281, 281, 288, 288, 315, 315]}, "dispersion_cm-1": {"(ζ, 0, 0)": {"ζ = 0": [0, 0, 0, 49, 59, 67, 69, 79, 81, 87, 90, 93, 103, 111, 115, 120, 135, 136, 149, 154, 156, 158, 187, 187, 187, 190, 193, 197, 207, 219, 222, 223, 226, 226, 228, 245, 247, 255, 261, 272, 281, 281, 283, 286, 297, 303, 304, 325], "ζ = 1/4*": [22, 24, 32, 52, 68, 69, 74, 76, 78, 89, 89, 100, 101, 107, 114, 114, 134, 135, 148, 149, 163, 167, 187, 189, 189, 190, 195, 196, 208, 210, 211, 221, 228, 238, 238, 240, 251, 259, 262, 275, 279, 281, 283, 293, 296, 303, 312, 323], "ζ = 1/2": [36, 36, 58, 58, 70, 70, 75, 75, 83, 83, 96, 96, 102, 102, 110, 110, 134, 134, 146, 146, 171, 171, 189, 189, 192, 192, 195, 195, 202, 202, 216, 216, 239, 239, 243, 243, 251, 251, 276, 276, 281, 281, 290, 290, 301, 301, 317, 317]}, "(0, ζ, 0)": {"ζ = 0": [0, 0, 0, 49, 59, 67, 69, 79, 81, 87, 90, 93, 103, 111, 115, 120, 135, 136, 149, 154, 156, 158, 187, 187, 187, 190, 193, 197, 207, 219, 222, 223, 226, 226, 228, 245, 247, 255, 261, 272, 281, 281, 283, 286, 297, 303, 304, 325], "ζ = 1/4*": [16, 23, 33, 47, 60, 66, 73, 78, 79, 86, 87, 92, 102, 102, 115, 120, 140, 141, 148, 155, 155, 157, 187, 189, 189, 192, 194, 197, 220, 221, 222, 225, 227, 228, 229, 243, 243, 261, 266, 274, 281, 282, 283, 286, 299, 300, 309, 331], "ζ = 1/2": [31, 31, 44, 44, 70, 70, 78, 78, 78, 78, 84, 84, 98, 98, 118, 118, 144, 144, 152, 152, 155, 155, 188, 188, 192, 192, 195, 195, 221, 221, 223, 223, 228, 228, 240, 240, 254, 254, 275, 275, 282, 282, 289, 289, 300, 300, 323, 323]}, "(0, 0, ζ)": {"ζ = 0": [0, 0, 0, 49, 59, 67, 69, 79, 81, 87, 90, 93, 103, 111, 115, 120, 135, 136, 149, 154, 156, 158, 187, 187, 187, 190, 193, 197, 207, 219, 222, 223, 226, 226, 228, 245, 247, 255, 261, 272, 281, 281, 283, 286, 297, 303, 304, 325], "ζ = 1/4": [56, 60, 62, 68, 78, 87, 89, 90, 94, 100, 101, 111, 114, 116, 119, 130, 132, 138, 140, 142, 155, 159, 161, 168, 202, 204, 205, 212, 215, 219, 223, 228, 233, 235, 238, 245, 248, 253, 268, 272, 278, 278, 288, 291, 291, 302, 305, 319], "ζ = 1/2": [71, 74, 77, 77, 78, 82, 90, 95, 96, 97, 97, 115, 120, 133, 139, 144, 146, 151, 153, 153, 164, 164, 167, 168, 202, 202, 212, 215, 218, 219, 220, 221, 225, 230, 241, 242, 256, 259, 263, 266, 267, 276, 279, 283, 290, 292, 312, 318]}}, "density_of_states": {"bin_width_cm-1": 20, "percent_of_modes": [0, 1, 2, 9, 10, 6, 7, 9, 5, 3, 12, 10, 5, 6, 10, 5, 0]}, "mean_frequency_cm-1": 181, "mean_frequency_by_element_cm-1": {"La": 108, "Sn": 128, "S": 221}, "debye_temperature_of_the_mean_frequency_K": 348, "widest_gap_cm-1": 0, "zero_point_energy_meV_per_atom": 33.7, "vibrational_free_energy_meV_per_atom": {"50 K": 33, "100 K": 30, "200 K": 12, "298 K": -17, "600 K": -146, "1000 K": -377}, "vibrational_entropy_J_per_K_mol_atoms": {"50 K": 3.2, "100 K": 10.5, "200 K": 23.2, "298 K": 32.2, "600 K": 48.9, "1000 K": 61.5}, "isochoric_heat_capacity_J_per_K_mol_atoms": {"50 K": 6.5, "100 K": 14.7, "200 K": 21.3, "298 K": 23.2, "600 K": 24.5, "1000 K": 24.8}, "isochoric_specific_heat_at_298_K_J_per_g_K": 0.333, "mean_on_site_force_constant_N_per_m": {"La": 113, "Sn": 146, "S": 100}, "rms_displacement_along_one_axis_at_298_K_Å": null, "rms_displacement_along_one_axis_at_0_K_Å": null, "rms_displacement_by_axis_at_298_K_Å": null}, "structure": {"cell": {"a": 7.978, "b": 11.352, "c": 4.024}, "sites": [["La", "4g", 0.0742, 0.3312, 0], ["Sn", "2b", 0, 0, 0.5], ["S", "2d", 0, 0.5, 0.5], ["S", "4g", 0.1867, 0.0697, 0], ["S", "4h", 0.1431, 0.7987, 0.5]], "relaxed_in": "r²SCAN", "starting_structure": "a calculated one from the Materials Project"}, "ground_state": {"method": "r²SCAN", "program": "dft", "energy_above_hull_meV_per_atom": 0, "magnetic_order": "none"}, "notes_on_the_results": {"notes": ["With so small a gap the electrons are smeared by 0.15 eV, as a metal's are, which can put some of them across it.", "The band gap in r²SCAN is too small for Born charges, so the LO–TO splitting is left out near Γ, and the top of each band of modes may be too low. So may the highest frequency, and any gap between the bands may be too wide or not be real.", "No mode is imaginary at the wavevectors that were calculated. Between them the interpolation dips to 8i cm⁻¹ in a few modes, which is probably its own error. Calculated directly at q = (1/6, 1/6, 0), where it gave 8i, the lowest mode is 21 cm⁻¹.", "The zone's boundary is listed only where a wave doubles the cell. The softest mode there has 59% of its kinetic energy on La, 24% on S and 17% on Sn, and moves the atoms mostly along a. La moves furthest.", "The spectrum has no gap wider than 6 cm⁻¹.", "The displacements are unsettled and may be far off, and the sums at 50 to 200 K are less sure than the rest, since they rest on the longest waves, which the interpolation makes too soft.", "The dispersion's lines are in the reciprocal axes of the conventional cell, and run from Γ up to the wave that doubles the primitive cell. A point with * is interpolated, which is least sure for the lowest branches, and can make a real mode imaginary. Here the interpolation may well make the lowest modes too soft. Without the LO–TO splitting, its longitudinal modes may be too low at ζ = 0, and any interpolated point is less sure.", "The remaining notes are on the crystal's structure and ground state.", "In r²SCAN, a gap as narrow as this crystal's is often half the real one, or less."]}, "run_times": {"this_property": ["r²SCAN single point, 116 runs: from 22 s (16 atoms, 384 k-points) to 5.7 min (96 atoms, 42 k-points) on 16 vCPUs (AMD EPYC), summing to 5.1 h.", "phonopy, phonon spectrum and thermal properties from given force constants (16 atoms): 2 s on 4 vCPUs (AMD EPYC).", "phonopy, phonon density of states from given force constants (16 atoms): 2 s on 4 vCPUs (AMD EPYC).", "phonopy, phonon dispersion from given force constants (16 atoms): 2 s on 4 vCPUs (AMD EPYC).", "Together these used 82 vCPU-hours."]}}